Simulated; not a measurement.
{"formula": "ErP", "space_group": "Fm-3m", "property": "surface energy and work function", "of": {"face": "(1 1 1)", "termination": "half a plane of Er, with P at 1.62 Å beneath it as cut"}, "method": {"name": "r²SCAN on a slab", "program": "our DFT code", "known_error": "In our r²SCAN tests, work functions were 0.2 eV too low on average and up to 0.7 (37 faces of 16 crystals), and five elements' mean surface energies within 21% of measurement; compounds' are untested."}, "notes": ["The surface stress is rough: in our test on one face of a metal, it went from 0.8 to 1.9 N/m with the mesh and the thickness.", "The cut leaves half of one plane on each side, and a face that ends in a whole plane can have very different values.", "The cut breaks 22.1 Er–P (2.80 Å) bonds per nm², for the two new faces together.", "The slab is bare and stoichiometric. A learned potential (PET-OMat) chose its cut and starting positions, from which r²SCAN relaxed it. A reconstruction may have been missed, and no other thickness was tried.", "The remaining notes are on the crystal's structure and ground state.", "Er is calculated as trivalent, with its 4f electrons held in the core, so their moment and levels are left out. Its PAW file is pslibrary's, regenerated with an added f projector that was set by agreement with VASP."], "structure": {"cell": {"a": 5.605}, "sites": [["Er", "4a", 0, 0, 0], ["P", "4b", 0.5, 0.5, 0.5]], "relaxed_in": "r²SCAN", "starting_structure": "a calculated one from the Materials Project", "slab": {"atoms": 20, "thickness_A": 16.2, "surface_cell": {"a": 3.96, "b": 6.86, "gamma": 90.0}}}, "values": {"surface_energy_J_per_m2": 2.13, "work_function_eV": 1.91, "tensile_surface_stress_averaged_over_directions_N_per_m": -1.1, "outer_atoms_move_out_from_slab_middle_A": {"Er": -0.42}}, "ground_state": {"method": "r²SCAN", "program": "our DFT code", "energy_above_hull_meV_per_atom": 0, "magnetic_order_without_4f_moments": "none"}, "run_times": {"this_property": ["The learned potential PET-OMat, first guess at the structure, which DFT may not use (2 atoms): 9 s on 4 vCPUs (AMD EPYC).", "The learned potential PET-OMat, screening and relaxations of candidate slabs, 3 runs (at most 112 atoms): from 32 s to 34 s (both of those: 1 face) on 16 vCPUs (AMD EPYC), summing to 1.7 min.", "Our DFT code, r²SCAN relaxation in a fixed cell, 4 runs (cell with vacuum): from 12 s (12 atoms, 100 k-points, 4 steps) to 30 s (20 atoms, 60 k-points, 5 steps) on 16 vCPUs (AMD EPYC), summing to 85 s.", "Our DFT code, r²SCAN single point, 5 runs: from 27 s (2 atoms, 4,704 k-points) to 66 s (4 atoms, 2,352 k-points) on 4 vCPUs (AMD EPYC), summing to 4.0 min.", "Our DFT code, r²SCAN single point, 3 runs (cell with vacuum): from 17 s (16 atoms, 140 k-points) to 35 s (32 atoms, 70 k-points) on 16 vCPUs (AMD EPYC), summing to 83 s.", "Together these used 88 vCPU-minutes.", "These runs were for 4 cuts of its faces together."]}}